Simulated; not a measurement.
{"series": "ZrO2 with 2n Al on cation sites, n Ge on cation sites and n anion vacancies, in a cell of 32 formula units, stress-free", "what_changes": "the number n", "about": "These values are gathered from the members' own records, and the series may have further members that aren't given here. A pair of members is compared in the methods that have both. The methods disagree on it if two put it in opposite orders, each by more than any stated margin, and it's otherwise too close to tell if one is within that margin. Signs are counted likewise. A percentage is null where the mean size is within the margin. Agreement between methods doesn't show that they're right.", "quantities": [{"quantity": "the monoclinic (P2₁/c) phase's energy over the polar phase's, in meV per formula unit", "methods_and_checks": ["DFT, from structures that the learned potential PET-MAD proposed. Each semilocal functional has its own relaxations, and any other method is a single point on those of r²SCAN+rVV10. The nearest checks against measurements follow, for r²SCAN+rVV10. The tetragonal phase's energy over the monoclinic's at 0 K, against the heats of that change in hot HfO2 and ZrO2: 28% too high on 2 values (mark 30%); the change is 98% off. This missed our marks. Whether the dopants with which one lab found a high remanent polarisation (Y, La, Sr, Ba, Nd, Sm and Er) favour polar over monoclinic HfO2, at 6.25%, more than those with a low one (Al, Ga, In, Mg, Co and Ni): 42 of 42 pairs go the right way. This met our marks. The order within either group wasn't tested. Which way HfO2's phases move with more Y, Sr, Ba, Mg or Ce, against experiment: 5 of 6 go the right way. This met our marks. The wrong one is Mg's."], "members": [{"member": "n = 0 (Zr32O64)", "r²SCAN+rVV10": -34.2, "r²SCAN": -50.4, "PBEsol": -52.7, "LDA": -39.5, "HSE06": -62.7, "RPA@r²SCAN": -39.3}, {"member": "n = 1 (Zr29Al2GeO63)", "note": "Its own record lists a doubt. The cell that is listed as the polar phase is strongly distorted, and lies 28% of the way to the tetragonal phase.", "r²SCAN": -33.1, "PBEsol": -36.5, "LDA": -22.3, "HSE06": -46.9}, {"member": "n = 2 (Zr26Al4Ge2O62)", "note": "Its own record lists a doubt. The cell that is listed as the polar phase is strongly distorted, and lies 25% of the way to the monoclinic phase.", "r²SCAN": -84.5, "PBEsol": -85.4, "LDA": -79.8, "HSE06": -97.6}]}, {"quantity": "the tetragonal (P4₂/nmc) phase's energy over the polar phase's, in meV per formula unit", "methods_and_checks": ["DFT, from structures that the learned potential PET-MAD proposed. Each semilocal functional has its own relaxations, and any other method is a single point on those of r²SCAN+rVV10. The nearest checks against measurements follow, for r²SCAN+rVV10. The tetragonal phase's energy over the monoclinic's at 0 K, against the heats of that change in hot HfO2 and ZrO2: 28% too high on 2 values (mark 30%); the change is 98% off. This missed our marks. Whether the dopants with which one lab found a high remanent polarisation (Y, La, Sr, Ba, Nd, Sm and Er) favour polar over monoclinic HfO2, at 6.25%, more than those with a low one (Al, Ga, In, Mg, Co and Ni): 42 of 42 pairs go the right way. This met our marks. The order within either group wasn't tested. Which way HfO2's phases move with more Y, Sr, Ba, Mg or Ce, against experiment: 5 of 6 go the right way. This met our marks. The wrong one is Mg's."], "members": [{"member": "n = 0 (Zr32O64)", "r²SCAN+rVV10": 26.8, "r²SCAN": 30.4, "PBEsol": 26.0, "LDA": 10.1, "HSE06": 31.7, "RPA@r²SCAN": 24.3}, {"member": "n = 1 (Zr29Al2GeO63)", "note": "Its own record lists a doubt. The cell that is listed as the polar phase is strongly distorted, and lies 28% of the way to the tetragonal phase.", "r²SCAN": -22.0, "PBEsol": -19.5, "LDA": -31.1, "HSE06": -22.4}, {"member": "n = 2 (Zr26Al4Ge2O62)", "note": "Its own record lists a doubt. The cell that is listed as the polar phase is strongly distorted, and lies 25% of the way to the monoclinic phase. The cell that is listed as tetragonal is so only on average. It has distorted with the cell's own period, and only 46% of the Hf and Zr that could have eight bonds keep them. An undistorted tetragonal phase would lie higher.", "r²SCAN": -106.3, "PBEsol": -103.2, "LDA": -119.4, "HSE06": -106.1}]}, {"quantity": "the polar phase's gap, in eV", "methods_and_checks": ["DFT, from structures that the learned potential PET-MAD proposed. Each semilocal functional has its own relaxations, and any other method is a single point on those of r²SCAN+rVV10. The gap counts a defect's level. The nearest checks against measurements follow. The HSE06 gap, against a film of Hf0.5Zr0.5O2: 6% too high on 1 value (mark 10%). This met our marks."], "members": [{"member": "n = 0 (Zr32O64)", "r²SCAN+rVV10": 4.4, "r²SCAN": 4.4, "PBEsol": 3.87, "LDA": 3.9, "HSE06": 5.52, "G₀W₀@r²SCAN": 5.76}, {"member": "n = 1 (Zr29Al2GeO63)", "note": "Its own record lists a doubt. The cell that is listed as the polar phase is strongly distorted, and lies 28% of the way to the tetragonal phase.", "r²SCAN+rVV10": 4.07, "r²SCAN": 4.1, "PBEsol": 3.63, "LDA": 3.63, "HSE06": 5.19}, {"member": "n = 2 (Zr26Al4Ge2O62)", "note": "Its own record lists a doubt. The cell that is listed as the polar phase is strongly distorted, and lies 25% of the way to the monoclinic phase.", "r²SCAN+rVV10": 4.15, "r²SCAN": 4.16, "PBEsol": 3.62, "LDA": 3.65, "HSE06": 5.24}], "agreement": {"margin": 0.03, "all methods": {"on_each_member's_sign": {"agree": 3, "disagree": 0}, "on_each_pair's_order": {"agree": 2, "disagree": 0, "too_close_to_tell": 1}}, "r²SCAN against r²SCAN+rVV10": {"on_each_member's_sign": {"agree": 3, "disagree": 0}, "on_each_pair's_order": {"agree": 3, "disagree": 0}, "mean_difference": 0.0133, "mean_absolute_difference_as_percent_of_the_mean_size": 0.3, "mean_absolute_difference_in_changes_between_members_as_percent_of_their_mean_size": 9.1}, "PBEsol against r²SCAN+rVV10": {"on_each_member's_sign": {"agree": 3, "disagree": 0}, "on_each_pair's_order": {"agree": 2, "disagree": 0, "too_close_to_tell": 1}, "mean_difference": -0.5, "mean_absolute_difference_as_percent_of_the_mean_size": 11.9, "mean_absolute_difference_in_changes_between_members_as_percent_of_their_mean_size": 27.3}, "LDA against r²SCAN+rVV10": {"on_each_member's_sign": {"agree": 3, "disagree": 0}, "on_each_pair's_order": {"agree": 2, "disagree": 0, "too_close_to_tell": 1}, "mean_difference": -0.48, "mean_absolute_difference_as_percent_of_the_mean_size": 11.4, "mean_absolute_difference_in_changes_between_members_as_percent_of_their_mean_size": 18.2}, "HSE06 against r²SCAN+rVV10": {"on_each_member's_sign": {"agree": 3, "disagree": 0}, "on_each_pair's_order": {"agree": 3, "disagree": 0}, "mean_difference": 1.11, "mean_absolute_difference_as_percent_of_the_mean_size": 26.4, "mean_absolute_difference_in_changes_between_members_as_percent_of_their_mean_size": 9.1}}}, {"quantity": "the barrier to uniform reversal across the cation planes, in meV per formula unit", "methods_and_checks": ["DFT, from structures that the learned potential PET-MAD proposed. Each semilocal functional has its own relaxations, and any other method is a single point on those of r²SCAN+rVV10. A barrier is its top over the starting state, so it leaves out the larger climb from any lower structure on the way. Barriers have no measured values. The nearest checks against measurements follow, for r²SCAN+rVV10. The steepest slope of a uniform reversal's energy against its polarisation, on the route where it's least, against the coercive fields along c of (111) HfO2 films with Ce, Y or Zr: 7.7 times as large on 5 values (mark 50%). This missed our marks. Films switch by nuclei and moving walls."], "members": [{"member": "n = 0 (Zr32O64)", "r²SCAN+rVV10": 129.1, "r²SCAN": 142.4, "PBEsol": 134.8, "LDA": 130.7, "HSE06": 163.8, "RPA@r²SCAN": 144.0}, {"member": "n = 1 (Zr29Al2GeO63)", "note": "Its own record lists a doubt. The cell that is listed as the polar phase is strongly distorted, and lies 28% of the way to the tetragonal phase.", "r²SCAN": 164.8, "PBEsol": 145.8, "LDA": 141.6, "HSE06": 183.1}, {"member": "n = 2 (Zr26Al4Ge2O62)", "note": "No value, as the reversed state relaxed to a structure nearer to the tetragonal phase."}]}, {"quantity": "the barrier on the lowest free path found, in meV per formula unit", "methods_and_checks": ["DFT, from structures that the learned potential PET-MAD proposed. Each semilocal functional has its own relaxations, and any other method is a single point on those of r²SCAN+rVV10. A barrier is its top over the starting state, so it leaves out the larger climb from any lower structure on the way. On a free path the rows of atoms needn't reverse in step, so its barrier depends on the cell's size. The main method is r²SCAN+rVV10. The other methods have only the saddle that is highest in the main one. Barriers have no measured values. The nearest checks against measurements follow, for r²SCAN+rVV10. The steepest slope of a uniform reversal's energy against its polarisation, on the route where it's least, against the coercive fields along c of (111) HfO2 films with Ce, Y or Zr: 7.7 times as large on 5 values (mark 50%). This missed our marks. Films switch by nuclei and moving walls."]}, {"quantity": "the polarisation that reverses across the cation planes, in μC/cm²", "methods_and_checks": ["DFT, from structures that the learned potential PET-MAD proposed. Each semilocal functional has its own relaxations, and any other method is a single point on those of r²SCAN+rVV10. The nearest checks against measurements follow, for r²SCAN+rVV10. The polarisation by the tetragonal route, against spontaneous ones inferred from Y-doped HfO2 films: 12% off on 3 values (mark 20%). This met our marks. That polarisation, against √3 times the remanent one of (111) HfO2 films with Ce, Y or Zr: 2.1 times as large on 5 values (mark 20%); the changes are 46% off; 2 of 2 go the right way. This missed our marks. A remanent value counts only the part of a film that is polar and switches."], "members": [{"member": "n = 0 (Zr32O64)", "r²SCAN+rVV10": 66.5, "r²SCAN": 67.8, "PBEsol": 66.2, "LDA": 66.1}, {"member": "n = 1 (Zr29Al2GeO63)", "note": "Its own record lists a doubt. The cell that is listed as the polar phase is strongly distorted, and lies 28% of the way to the tetragonal phase.", "r²SCAN": 82.9, "PBEsol": 78.8, "LDA": 79.2}, {"member": "n = 2 (Zr26Al4Ge2O62)", "note": "No value, as the reversed state relaxed to a structure nearer to the tetragonal phase."}]}]}